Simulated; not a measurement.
{"material": "Fm-3m ScSb(100) on P6₃/mmc RhTe(10-10)", "family": "joints between two conductors", "design": {"substrate": "RhTe", "film": "ScSb", "fit": 1}, "method": "One abrupt interface between two stoichiometric slabs in vacuum, at 0 K, with the film strained to the substrate. Indices are on the axes of each space group's standard setting. Each crystal was relaxed beforehand in r²SCAN+rVV10 in VASP. The learned potential PET-MAD ranked its faces and endings, and with D3 chose the arrangement, and but for magnetic metals and some other magnets set the film's thinning and inner displacements and each slab's far face, which DFT holds as they are. r²SCAN+rVV10 in our DFT code (PAW, 480 eV, dipole correction) relaxed up to 6 Å on each side of the interface, and the same atoms of each slab alone, for up to three pairs of endings. The values are those of the pair with the highest work of separation less the cost of its two cuts, which is the potential's less what the bare slabs gain in DFT.", "check_against_measurements": {"summary": "The works were compared with published values for 30 pairs. The 6 pairs of solid elements, whose values rest on estimated surface energies, were 0.27 J/m² off (root mean square), but the 24 of a metal on a carbide, nitride or boride, mostly measured as liquid drops and then raised by 28% (the median by which the solid metals' calculated surface energies exceed their liquids' measured surface tensions), were 1.3 J/m² too high on average, and their differences hardly beat predicting none (1.15 against 1.26 J/m²). The work functions of 41 faces, nearly all of elements, were 0.31 eV off, and 0.11 eV too low on average. Works between other compounds, and the distance, are unchecked. About a fifth of the library was added after this comparison: most of its magnets, ordered alloys and semimetals, every crystal of over 24 atoms, and those with Pr, Nd or a noble gas.", "properties": {"work of separation": {"bar": "missed, with an error in a change of 1.18 J/m², against a bar of 0.45 and 1.44 for predicting no change", "least_change_taken_as_resolved": "1.45 J/m²"}, "contact potential": {"bar": "missed, with an error in a change of 0.41 eV, against a bar of 0.30 and 0.82 for predicting no change", "least_change_taken_as_resolved": "0.45 eV"}}}, "warnings": ["Nothing tests how far the two crystals would react in time, or whether this interface could be grown. Other faces, endings or oxygen contents can give very different values."], "substrate": {"formula": "RhTe", "space_group": "P6_3/mmc", "lattice_lengths_A": [4.006, 4.006, 5.693], "face": "(10-10)", "cells_in_the_ending": 1, "outer_planes_before_relaxing": "Te, Rh₂ at 1.2 Å, Te at 2.3 Å", "on_the_relaxed_bare_face": "each element's outermost atom lies at a depth of 0.0 Å for Te and 1.2 Å for Rh", "bare_work_function_eV": 4.79}, "film": {"formula": "ScSb", "space_group": "Fm-3m", "lattice_lengths_A": [5.872, 5.872, 5.872], "face": "(100)", "cells_in_the_ending": 1, "outer_planes_before_relaxing": "ScSb, ScSb at 2.9 Å", "on_the_relaxed_bare_face": "each element's outermost atom lies at a depth of 0.0 Å for Sb and 0.3 Å for Sc", "note": "The lattice lengths are the unstrained crystal's, and the bare levels the strained film's.", "bare_work_function_eV": 4.28}, "fit": "4 cells of ScSb(100) on 3 of RhTe(10-10), with [001] along [0001], in 68.4 Å² and 80 atoms; the film is strained by +2.3% and −3.0% in the plane and +0.3% along its normal", "values": {"work_of_separation_J_per_m2": 0.47, "shortest_distance_across_A": 2.69, "contact_potential_eV": -0.5}, "standard_errors": {}, "definitions": {"work_of_separation_J_per_m2": "The energy to part the interface into two relaxed slabs, with the film still strained.", "shortest_distance_across_A": "The shortest distance between an atom of the substrate and one of the film.", "contact_potential_eV": "The film's work function less the substrate's, on the bare faces that join."}, "search": ["the learned potential PET-MAD, with D3's dispersion, relaxed 32 placings, and has a work of separation of 0.64 J/m² for this one", "RhTe ends, before relaxing and in one cell of its face, in Te, Rh₂ at 1.2 Å, Te at 2.3 Å", "ScSb ends, before relaxing and in one cell of its face, in ScSb, ScSb at 2.9 Å"], "other_endings": [], "bonding": "shortest distance across 2.69 Å (Sc–Rh, the film's atom first); contacts within 1.17 times their covalent radii and 0.7 Å of both atoms' shortest: Sc–Rh 4.4 per nm² at 2.69–3.44 Å, Sb–Rh 2.9 per nm² at 2.75 Å, Sc–Te 4.4 per nm² at 2.84–3.00 Å, Sb–Te 1.5 per nm² at 2.85 Å", "structure": {"cell_A": [[0.0, 5.693, 0.0], [-12.017, 0.0, 0.0], [0.0, 0.0, 38.4]], "symbols": "Te Rh Rh Te Te Rh Rh Te Te Rh Rh Te Te Rh Rh Te Te Rh Rh Te Te Rh Rh Te Te Rh Rh Te Te Rh Rh Te Te Rh Rh Te Te Rh Rh Te Te Rh Rh Te Te Rh Rh Te Sc Sb Sc Sb Sc Sb Sc Sb Sc Sb Sc Sb Sc Sb Sc Sb Sc Sb Sc Sb Sc Sb Sc Sb Sc Sb Sc Sb Sc Sb Sc Sb", "substrate_atoms": 48, "positions_from_the_learned_potential_A": [[-8.01, 1.42, 7.27], [-6.01, 0.05, 8.51], [-6.01, 2.79, 8.51], [-4.01, 4.27, 9.47], [-6.01, 1.42, 10.73], [-4.01, 5.69, 11.82], [-4.01, 2.85, 11.82], [-6.01, 4.27, 12.99], [-8.01, 1.42, 14.15], [-6.01, 0.01, 15.23], [-6.05, 2.85, 15.39], [-4.01, 4.29, 16.37], [-6.09, 1.48, 17.72], [-8.02, 5.52, 18.63], [-7.95, 2.59, 19.49], [-5.93, 4.34, 19.74], [-4.01, 1.42, 7.27], [-2.01, 0.05, 8.51], [-2.0, 2.79, 8.51], [-0.0, 4.27, 9.47], [-2.0, 1.42, 10.73], [-0.0, 5.69, 11.82], [-12.02, 2.85, 11.82], [-2.0, 4.27, 12.99], [-4.01, 1.42, 14.15], [-2.0, 0.01, 15.23], [-1.97, 2.85, 15.39], [-12.0, 4.33, 16.37], [-1.92, 1.49, 17.72], [-4.01, 0.02, 18.53], [-4.01, 2.78, 18.92], [-2.09, 4.35, 19.74], [-0.0, 1.42, 7.27], [-10.02, 0.05, 8.51], [-10.01, 2.79, 8.51], [-8.01, 4.27, 9.47], [-10.01, 1.42, 10.73], [-8.01, 5.69, 11.82], [-8.01, 2.85, 11.82], [-10.01, 4.27, 12.99], [-12.02, 1.42, 14.15], [-10.01, 0.01, 15.2], [-10.02, 2.82, 15.46], [-8.03, 4.33, 16.37], [-10.01, 1.49, 17.83], [-12.01, 5.53, 18.64], [-0.06, 2.59, 19.49], [-10.02, 4.19, 19.76], [-0.99, 1.87, 30.81], [-0.99, 4.71, 31.13], [-0.99, 4.71, 28.08], [-0.99, 1.87, 27.99], [-1.0, 1.94, 25.0], [-0.99, 4.78, 25.16], [-0.96, 4.72, 22.28], [-0.95, 1.87, 21.92], [-7.0, 1.87, 30.81], [-7.0, 4.71, 31.13], [-7.0, 4.71, 28.08], [-7.0, 1.87, 27.99], [-6.99, 1.95, 25.0], [-7.0, 4.78, 25.16], [-7.01, 4.72, 22.3], [-7.05, 1.88, 21.92], [-4.0, 4.72, 30.81], [-3.99, 1.87, 31.13], [-3.99, 1.86, 28.08], [-4.0, 4.71, 27.99], [-3.99, 4.61, 25.13], [-3.99, 1.8, 24.93], [-4.0, 2.28, 21.57], [-3.99, 5.17, 22.34], [-10.0, 4.72, 30.81], [-10.0, 1.87, 31.13], [-10.0, 1.86, 28.08], [-10.0, 4.71, 27.99], [-10.01, 4.59, 25.21], [-10.0, 1.79, 25.04], [-10.01, 2.3, 22.04], [-10.0, 5.18, 22.41]], "relaxed_positions_A": [[-8.01, 1.42, 7.27], [-6.01, 0.05, 8.51], [-6.01, 2.79, 8.51], [-4.01, 4.27, 9.47], [-6.01, 1.42, 10.73], [-4.01, 5.69, 11.82], [-4.01, 2.85, 11.82], [-6.01, 4.27, 12.99], [-8.01, 1.42, 14.15], [-6.02, -0.01, 15.24], [-6.02, 2.83, 15.33], [-4.01, 4.29, 16.37], [-6.06, 1.5, 17.69], [-8.02, 5.57, 18.59], [-7.96, 2.61, 19.35], [-5.95, 4.4, 19.73], [-4.01, 1.42, 7.27], [-2.01, 0.05, 8.51], [-2.0, 2.79, 8.51], [-0.0, 4.27, 9.47], [-2.0, 1.42, 10.73], [-0.0, 5.69, 11.82], [-12.02, 2.85, 11.82], [-2.0, 4.27, 12.99], [-4.01, 1.42, 14.15], [-2.0, -0.01, 15.24], [-1.99, 2.83, 15.33], [-12.01, 4.28, 16.38], [-1.95, 1.5, 17.69], [-4.01, 0.08, 18.51], [-4.01, 2.85, 18.88], [-2.06, 4.4, 19.73], [-0.0, 1.42, 7.27], [-10.02, 0.05, 8.51], [-10.01, 2.79, 8.51], [-8.01, 4.27, 9.47], [-10.01, 1.42, 10.73], [-8.01, 5.69, 11.82], [-8.01, 2.85, 11.82], [-10.01, 4.27, 12.99], [-12.02, 1.42, 14.15], [-10.01, -0.03, 15.24], [-10.01, 2.8, 15.39], [-8.02, 4.28, 16.38], [-10.01, 1.47, 17.76], [-12.01, 5.57, 18.59], [-0.05, 2.61, 19.35], [-10.01, 4.21, 19.75], [-0.99, 1.93, 30.89], [-0.99, 4.77, 31.21], [-0.99, 4.77, 28.16], [-0.99, 1.92, 28.06], [-1.02, 1.96, 25.08], [-0.98, 4.79, 25.23], [-1.07, 4.8, 22.36], [-0.93, 1.94, 21.87], [-7.0, 1.93, 30.89], [-7.0, 4.77, 31.21], [-7.0, 4.77, 28.16], [-7.0, 1.92, 28.06], [-6.98, 1.96, 25.08], [-7.01, 4.8, 25.23], [-6.93, 4.8, 22.37], [-7.07, 1.94, 21.87], [-4.0, 4.77, 30.89], [-4.0, 1.92, 31.21], [-4.0, 1.92, 28.16], [-4.0, 4.77, 28.06], [-4.0, 4.73, 25.22], [-4.0, 1.91, 25.1], [-4.0, 2.16, 21.49], [-4.0, 5.05, 22.42], [-10.01, 4.77, 30.89], [-10.01, 1.92, 31.21], [-10.01, 1.92, 28.16], [-10.01, 4.77, 28.06], [-10.01, 4.7, 25.25], [-10.01, 1.88, 25.1], [-10.01, 2.31, 22.08], [-10.0, 5.19, 22.43]], "largest_force_eV_per_A": 0.038}, "run_times": ["structure search with the learned potential PET-MAD and D3 (80 atoms): 115 s on 16 vCPUs (AMD EPYC).", "r²SCAN+rVV10 relaxation of a slab in our DFT code, 3 runs (32 to 80 atoms): 38 to 522 s each on 16 vCPUs (AMD EPYC, Intel Xeon).", "r²SCAN+rVV10 single point of a slab in our DFT code, 3 runs (32 to 80 atoms): 20 to 150 s each on 16 vCPUs (AMD EPYC, Intel Xeon)."]}